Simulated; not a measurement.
{"formula": "Cs6PbBr8", "space_group": "R-3", "property": "effective masses", "method": {"name": "r²SCAN+rVV10 without spin–orbit coupling or phonons, as the bare bands' conductivity masses, averaged over each edge's carriers at 300 K", "program": "The DFT code and BoltzTraP2 26.3.1"}, "notes": ["A carrier's mass is the harmonic mean over directions.", "The distance to the next band is the least at one k-point, among the states within 0.1 eV of the edge.", "A density-of-states mass gives the effective density of states at 300 K, and can lie under the conductivity mass where a band isn't parabolic.", "Spin–orbit coupling on its heavy atoms can change the masses markedly.", "Values are capped at 50 mₑ. A heavier mass is only rough, and the interpolation's noise can make it far too light.", "Coordinates of k are in the reciprocal axes of the conventional cell.", "The remaining notes are on the crystal's structure and ground state.", "Without spin–orbit coupling, the gap in r²SCAN+rVV10 of a halide of Tl or Pb is typically about 10% too narrow.", "With spin–orbit coupling a gap in r²SCAN+rVV10 is usually too narrow, so it needn't be nearer the real one than the gap without."], "caution": "Some of these results are doubtful; see the notes after them.", "values": {"electron_mass_mₑ": 3.5, "electron_masses_by_direction_mₑ": {"in the ab plane": 2.8, "along c": 6.5}, "electron_density_of_states_mass_mₑ": 8.5, "effective_density_of_conduction_states_at_300_K_per_cm3": 6.2e+20, "conduction_bottom_at": "near k = (0.08, 0.38, 0.14)", "distance_to_the_next_conduction_band_eV": 0.01, "hole_mass_mₑ": 12, "hole_masses_by_direction_mₑ": {"in the ab plane": 8.3, "along c": "over 50"}, "hole_density_of_states_mass_mₑ": 9.3, "effective_density_of_valence_states_at_300_K_per_cm3": 7.1e+20, "valence_top_at": "near k = (0, 0, 0.97)", "distance_to_the_next_valence_band_eV": 0.26}, "structure": {"cell": {"a": 10.367, "c": 20.815}, "sites": [["Cs", "18f", 0.0168, 0.407, 0.9187], ["Pb", "3a", 0, 0, 0], ["Br", "6c", 0, 0, 0.3442], ["Br", "18f", 0.0081, 0.2468, 0.082]], "relaxed_in": "r²SCAN+rVV10", "starting_structure": "a calculated one from the Alexandria database"}, "ground_state": {"method": "r²SCAN+rVV10", "program": "dft", "energy_above_hull_meV_per_atom": 31, "magnetic_order": "none"}, "notes_on_the_results": {"notes": ["Holes, whose edge lies at a point near k = (0, 0, 0.97): 8.30 mₑ in the ab plane and 51 along c, with a harmonic mean of 11.5. Their density-of-states mass, with all bands and valleys, is 9.29 mₑ. At the edge's own wavevector, the next band lies 0.29 eV lower. Among the states within 0.1 eV of the edge, that vertical distance falls to about 0.26 eV."], "on_the_method": {"known_error": "We have no test on bands as narrow as its electrons' and holes', whose masses depend strongly on the functional, and whose real carriers often hop as small polarons."}}, "run_times": {"this_property": ["r²SCAN+rVV10 single point with band energies, 6 runs (15 atoms, 3×3×3 k-mesh): from 4 s (bands at 16 k-points) to 69 s (bands at 320 k-points) on 16 vCPUs, summing to 3.1 min.", "r²SCAN+rVV10 single point with band energies (15 atoms, 3×3×3 k-mesh, bands at 1 k-point): 22 s on 4 vCPUs (Intel Xeon).", "BoltzTraP2, band interpolation and Boltzmann transport (15 atoms, 11 bands, 421 irreducible k-points): 12 s on 4 vCPUs (AMD EPYC).", "Together these used 52 vCPU-minutes."]}}